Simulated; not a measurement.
{"formula": "Mn3SnCl8", "space_group": "R-3m", "property": "altermagnetism and spin splitting", "method": {"name": "r²SCAN+U+rVV10 (U = 1.7 eV on Mn)", "program": "dft", "known_error": "Its classing of a given order agreed with a second analysis for all 137 antiferromagnets in our tests, so it is as sure as the calculated order and structure."}, "notes": ["These values belong to the calculated collinear order, which may well not be the real one, and another order would have others.", "The values leave out spin–orbit coupling.", "The remaining notes are on the crystal's structure and ground state.", "In our tests on five chlorides and bromides, the gap in r²SCAN with a U was up to 1.5 eV too narrow.", "r²SCAN+U+rVV10 can choose the wrong magnetic order, or give one to a crystal that really has none."], "caution": "The crystal's structure or ground state is in some doubt; see the notes after the results.", "structure": {"cell": {"a": 7.689, "c": 17.307}, "sites": [["Mn", "9d", 0.5, 0, 0.5], ["Sn", "3b", 0, 0, 0.5], ["Cl", "6c", 0, 0, 0.2467], ["Cl", "18h", 0.1521, 0.8479, 0.0856]], "relaxed_in": "r²SCAN+U+rVV10 (U = 1.7 eV on Mn)", "starting_structure": "a calculated one from the Alexandria database"}, "values": {"is_altermagnet": false, "largest_spin_moment_within_a_sphere_μB": 4.51}, "ground_state": {"method": "r²SCAN+U+rVV10", "program": "dft", "energy_above_hull_meV_per_atom": 47, "magnetic_order": "antiferromagnetic", "kind_of_order_is_decided_in_this_method": false}, "notes_on_the_results": {"notes": ["In the calculated order, spins are parallel out to 3.84 Å, and opposed in all of the Mn–Mn pairs at 6.18 Å and in none at 6.66 Å. The real crystal's pattern can be another.", "It isn't an altermagnet, since a translation takes one spin's atoms to the other's, which makes the two spins' bands the same at every k-point. None of the orders that were searched is one.", "The remaining notes are on the crystal's structure and ground state.", "The crystal's relaxation began in space group C2/m with 12 atoms in the primitive cell, and ended within 0.03 Å of the higher symmetry of space group R-3m.", "The magnetic order is undecided, since the lowest states are too close to rank with confidence.", "The gap depends on the order: in r²SCAN+U+rVV10 and on the same k-points, another state, with a net moment of 15.0 μB per formula unit, has a gap that is 0.10 eV narrower."]}}